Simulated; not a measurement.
{"formula": "MgSnO3", "space_group": "R-3", "property": "point defect", "of": {"defect": "interstitial O"}, "method": {"name": "r²SCAN supercell at one k-point, searched from several starting structures in PBEsol, relaxed in VASP, given its energies by single points in our DFT code, corrected for its size, and set against HSE06's band edges", "program": "VASP 6.6.1 for the supercells' structures, with our DFT code for their energies, our DFT code for the band edges and the permittivity, and pydefect 0.10.1 for the correction", "known_error": "This sort of defect wasn't checked systematically, but donors' levels deeper than 0.1 eV were 0.4 eV from measured ones on average, and anion vacancies' 0.6 eV; formation energies were 0.5 eV off for Schottky and Frenkel pairs, nearly all in halides, and a like calculation of neutral oxygen vacancies was 0.8 eV off. All those tests but the oxygen vacancies' had VASP's energies for the supercells, and not our DFT code's. The cells weren't relaxed again in our DFT code, which would usually change the energies only slightly. A capture's relaxation and emission peak are more sensitive to that."}, "notes": ["Charges from +2 to −2 were calculated, in a supercell of 80 atoms whose images lie 10.5 Å apart. There, at one mean-value k-point, away from Γ, VASP relaxed 20 defect structures with PBEsol, and then, with r²SCAN, the best at each charge that the defect held. A relaxation stops, often at its first step in the second functional, once it is predicted to gain under 4 meV more in the first or 8 meV in the second, and that gain is counted. One that runs out of steps may have up to 50 meV left. The size correction (after Kumagai and Oba) uses a static permittivity of 9.7 to 10.4 by axis.", "O₂ is taken as no richer than at 1000 K and 1 bar, and all else is at 0 K.", "The remaining notes are on the crystal's structure and ground state.", "The gap in r²SCAN is typically 20 to 30% too narrow, by our tests."], "caution": "Some of these results are doubtful; see the notes after them.", "values": {"host_band_gap_eV": 4.51, "stable_charges": [2, 1, 0, -2], "transition_levels": [{"charges": "+2/+1", "above_valence_band_eV": 0.6, "below_conduction_band_eV": 3.92}, {"charges": "+1/0", "above_valence_band_eV": 1.25, "below_conduction_band_eV": 3.26}, {"charges": "0/-2", "above_valence_band_eV": 3.44, "below_conduction_band_eV": 1.07}], "formation_energy_with_fermi_level_at_valence_band_top_eV": {"+2": 1.47, "+1": 2.07, "0": 3.32, "-1": 6.98, "-2": 10.2}, "formation_energy_with_fermi_level_in_mid_gap_eV": 3.32, "growth_for_these_energies": {"favours_the_defect": "most", "chemical_potentials_from_elements_at_0_K_eV": {"O": -1.1}, "in_equilibrium_with": ["the phases into which the crystal would decompose, in its place", "O₂ gas at 1000 K and 1 bar"]}, "opposite_growth": {"chemical_potentials_from_elements_at_0_K_eV": {"O": -2.8}, "in_equilibrium_with": ["the phases into which the crystal would decompose, in its place", "elemental Sn", "solid SnO₂ from the Materials Project"], "adds_to_formation_energy_eV": 1.7}, "unpaired_electrons": {"+2": 2, "+1": 1, "0": 0, "-2": 0}, "capture_of_a_carrier": {"charge_before": -2, "captures": "hole", "zero_phonon_line_eV": 3.22, "relaxation_energy_eV": 1.37, "mean_phonon_energy_meV": 40, "huang_rhys_factor": 34.2, "classical_barrier_to_nonradiative_capture_eV": 0.63, "emission_peak_if_radiative_eV": 1.85, "emission_width_at_300_K_eV": 0.68}}, "structure": {"cell": {"a": 5.265, "c": 14.102}, "sites": [["Mg", "6c", 0, 0, 0.1435], ["Sn", "6c", 0, 0, 0.3523], ["O", "18f", 0.0056, 0.3031, 0.2512]], "relaxed_in": "r²SCAN", "starting_structure": "a calculated one from the Materials Project"}, "ground_state": {"method": "r²SCAN", "program": "our DFT code", "energy_above_hull_meV_per_atom": 9, "magnetic_order": "none"}, "notes_on_the_results": {"notes": ["Aligned by the mean electrostatic potential, HSE06's valence-band top lies 0.79 eV below r²SCAN's, and its conduction-band bottom 0.18 eV above r²SCAN's, whose gap is 3.54 eV with the supercell's settings. These values leave out spin–orbit coupling, which hardly changes the ground state's gap. Unless it is said below, a deep level stays put while those edges move, so its depth changes by that edge's shift.", "The formation energies and levels are from single points in our DFT code with r²SCAN, at the same k-point, on the structures that VASP relaxed: the perfect cell's and the defect's at charges of +2, +1, 0, −1 and −2. The elements' energies are our DFT code's too, as the chemical potentials are. The structures, the spins, the orbitals that decide which states count and the relaxation that follows a capture are VASP's. So are r²SCAN's own gap and band edges above, and the energy by which the perfect crystal traps a carrier, which therefore compares only roughly with the energies here.", "The level (0/−2) takes more than one electron at once (negative U), and there the charge −1 lies 0.22 eV higher.", "At a charge of −2, it has 2 Sn at 2.03 to 2.11 Å, 2 Mg at 2.05 to 2.22 Å and 3 O at 2.37 to 2.47 Å, and one O atom has moved 1.3 Å away from it. At a charge of 0, it has 1 O at 1.53 Å, and one O atom has moved 0.8 Å away from it. At a charge of +1, with one unpaired electron and 84% of the atoms' spin on three O, it has 1 O at 1.41 Å. At a charge of +2, with two unpaired electrons and 71% of the atoms' spin on three O, it has 1 O at 1.35 Å.", "These energies put the crystal 9 meV per atom above its competing phases of other formulas, which is within the functional's error, so it is taken as level with them, which narrows the chemical potentials' range or fixes them. From its element at 0 K, whatever else that would form, it costs 1.10 eV less.", "At a charge of −2 the defect can capture a hole from the valence-band top, which frees 3.22 eV. The atoms then move, by 3.5 amu^½ Å in mass-weighted distance, and give 1.37 eV to phonons, so the emission peaks at 1.85 eV. Of that relaxation, 0.27 eV is the correction for the cell's size, mostly for the ions' polarisation beyond it. The motion and its forces are only those within the cell. By the forces that set off that motion, the phonons' mean energy is 40 meV, and so the Huang–Rhys factor is 34. That makes the band 0.55 eV wide at half its height in the cold, and 0.68 eV at 300 K. The two states' parabolas cross 0.63 eV up, which is the classical barrier to capture without light. Any error in HSE06's gap passes into these energies. This capture is at the level (−1/−2), 3.22 eV above the valence-band top and 1.29 eV below the conduction-band bottom. That isn't among the levels above, since the state at a charge of −1 misses being stable by 0.22 eV where it comes nearest. In that state, with one unpaired electron and 83% of the atoms' spin on two O, it has 1 Mg at 2.02 Å, 2 O at 2.07 to 2.43 Å and 2 Sn at 2.08 to 2.17 Å, and one O atom has moved 1.1 Å away from it. Stiff modes rule the phonons' mean energy, so the Huang–Rhys factor is a lower bound. The hole is taken from its band's edge, though by this method it first traps itself in this crystal, by 0.67 eV, which would lower the zero-phonon line by as much. In our tests in GaN, this method's emission peaks were 0.15 to 0.9 eV too low.", "The level (+2/+1) lies inside r²SCAN's own valence band, and would leave the gap if it moved with that edge to HSE06's. By this method, the last hole at a charge of +2 is bound hardly more deeply, if at all, than one that traps itself in the perfect crystal, which gains 0.67 eV with its self-interaction avoided. So it may belong or pass to the host, and that charge may not be stable. Each charge's spin was chosen at a k-point that splits degenerate levels, and in PBEsol unless another came close there, so a higher one may be the true one. Only its likeliest places were calculated, so a lower one may have been missed. Only the nearest neighbours are listed, so longer bonds may be left out. HSE06 often makes so wide a gap too narrow, by a few tenths of an eV or, in the widest, by over 2 eV, so levels may lie further from one edge or both than is given, and one just inside the true gap may be missed. The edges' error also passes into the formation energies of charged states, and of those with a shallow or localised carrier."]}, "run_times": {"this_property": ["Our DFT code, r²SCAN single point, 7 runs: from 7 s (10 atoms, 98 k-points) to 2.0 min (81 atoms, 1 k-point, spin-polarised, charged cell) on 4 vCPUs (Intel Xeon), summing to 8.4 min.", "Our DFT code, HSE06 single point with band energies (10 atoms, 4×4×4 k-mesh, bands at 2 k-points): 11 s on 16 vCPUs (AMD EPYC).", "Our DFT code, r²SCAN single point with band energies (10 atoms, 196 k-points, bands at 4 k-points): 7 s on 4 vCPUs (Intel Xeon Platinum 8488C).", "Our DFT code, r²SCAN DFPT Γ-point phonons, permittivity and Born charges with their ground state (10 atoms, 98 k-points, further k-points of its own for the field's response): 9 s on 16 vCPUs (AMD EPYC).", "pydefect, finite-size charge corrections, 19 runs: 2 to 4 s each on 4 vCPUs (AMD EPYC), summing to 51 s.", "Its runs, timed or not, include those on the perfect crystal, and any on an element, but not those behind its hull of competing phases."]}}